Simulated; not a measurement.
{"formula": "Hg2GeSiAs4", "space_group": "I-4", "property": "surface energy and work function", "of": {"face": "(0 0 1)", "terminations": ["2 As, with HgSi at 1.36 Å beneath it as cut", "HgGe, with 2 As at 1.43 Å beneath it as cut"]}, "method": {"name": "r²SCAN+rVV10 on a slab", "program": "dft", "known_error": "In our r²SCAN tests, work functions were 0.2 eV too low on average and up to 0.7 (37 faces of 16 crystals), and five elements' mean surface energies within 21% of measurement; compounds' are untested."}, "notes": ["The surface stress is rough: in our test on one face of a metal, it went from 0.8 to 1.9 N/m with the mesh and the thickness.", "The cut breaks 5.7 Ge–As (2.44 Å) and 5.7 Hg–As (2.63 Å) bonds per nm², for the two new faces together.", "The slab's two sides differ, so its energy and stress are their means, and any pair of numbers is in the order of the terminations.", "The slab is bare and stoichiometric. A learned potential (PET-OMat) chose its cut and starting positions, from which r²SCAN+rVV10 relaxed it, with its middle held. A reconstruction may have been missed, and no other thickness was tried.", "The values leave out spin–orbit coupling."], "caution": "Some of these results are doubtful; see the notes after them.", "values": {"mean_surface_energy_J_per_m2": 0.8, "work_function_eV": null, "mean_tensile_surface_stress_averaged_over_directions_N_per_m": 1.0, "outer_atoms_move_out_from_slab_middle_A": [{"As": {"least": -0.38, "greatest": 0.19}}, {"Hg": {"least": -0.84, "greatest": -0.05}, "Ge": {"least": -0.48, "greatest": 0.37}}]}, "structure": {"cell": {"a": 5.916, "c": 11.156}, "sites": [["Hg", "2a", 0, 0, 0], ["Hg", "2c", 0, 0.5, 0.25], ["Ge", "2b", 0, 0, 0.5], ["Si", "2d", 0, 0.5, 0.75], ["As", "8g", 0.2171, 0.2558, 0.6277]], "relaxed_in": "r²SCAN+rVV10", "starting_structure": "a calculated one from the Open Quantum Materials Database", "slab": {"atoms": 48, "thickness_A": 16.7, "surface_cell": {"a": 8.37, "b": 8.37, "gamma": 90.0}}}, "ground_state": {"method": "r²SCAN+rVV10", "program": "dft", "energy_above_hull_meV_per_atom": 47, "magnetic_order": "none"}, "notes_on_the_results": {"notes": ["The crystal has next to no gap, but the slab has one of 0.22 eV, and its Fermi level is taken at the middle of that. So its levels are unreliable, and aren't given as values.", "Relaxing forms new As–As bonds of 2.34 Å, and doubles the face's cell.", "It moves Hg atoms by up to 1.5 Å, so the values are of a face that has rearranged, and may no longer end as it was cut.", "Another cut of this face gives 0.78 J/m², as the mean of its two sides.", "Another cut of this face gives 0.79 J/m², as the mean of its two sides.", "The remaining notes are on the crystal's structure and ground state.", "The ground state's bands, in r²SCAN+rVV10, touch or overlap only slightly, and that functional can close a real gap."]}, "run_times": {"this_property": ["The learned potential PET-OMat, first guess at the structure, which DFT may not use (8 atoms): 14 s on 4 vCPUs (AMD EPYC).", "The learned potential PET-OMat, screening and relaxations of candidate slabs, 3 runs (at most 128 atoms): from 1.7 min (1 face) to 8.3 min (14 faces) on 16 vCPUs (AMD EPYC), summing to 12 min.", "r²SCAN+rVV10 relaxation in a fixed cell, 8 runs (cell with vacuum): from 64 s (24 atoms, 42 k-points, 8 steps) to 6.6 min (48 atoms, 25 k-points, 15 steps) on 16 vCPUs (AMD EPYC), summing to 26 min.", "r²SCAN+rVV10 single point, 14 runs: from 28 s (8 atoms, 1,024 k-points) to 3.7 min (48 atoms, 50 k-points, cell with vacuum) on 16 vCPUs (AMD EPYC), summing to 21 min.", "r²SCAN+rVV10 single point with band energies, 5 runs (cell with vacuum): from 83 s (24 atoms, 64 k-points, bands at 20 k-points) to 3.6 min (48 atoms, 49 k-points, bands at 20 k-points) on 16 vCPUs (AMD EPYC), summing to 13 min.", "Together these used 19 vCPU-hours.", "These runs were for 8 cuts of its faces together."]}}